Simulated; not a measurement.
{"formula": "CuCr2Se4", "space_group": "Fd-3m", "property": "surface energy and work function", "of": {"face": "(1 1 1)", "terminations": ["Cr, with Cu at 0.75 Å beneath it as cut", "Cu, with 3 Se at 0.79 Å beneath it as cut"]}, "method": {"name": "r²SCAN on a slab", "program": "dft", "known_error": "In our r²SCAN tests on four faces of Fe and Ni, work functions were 0.25 to 1.0 eV too low, and Fe's mean surface energy matched measurement; other magnets' are untested."}, "notes": ["The slab was started in the crystal's magnetic order, and no other was tried at the face.", "The surface stress is rough: in our test on one face of a metal, it went from 0.8 to 1.9 N/m with the mesh and the thickness.", "The moments are sizes, for each element's outermost atoms, however deep those lie. Each is within a sphere whose radius is about 0.4 of its atom's shortest bond, so a change in that bond at the face changes the value by that alone.", "The cut breaks 6.4 Cr–Se (2.52 Å) and 4.3 Cu–Se (2.37 Å) bonds per nm², for the two new faces together.", "The slab's two sides differ, so its energy and stress are their means, and any pair of numbers is in the order of the terminations.", "The slab is bare and stoichiometric. A learned potential (PET-OMat) chose its cut and starting positions, from which r²SCAN relaxed it, with its middle held. A reconstruction may have been missed, and no other thickness was tried.", "The remaining notes are on the crystal's structure and ground state.", "Without a U, r²SCAN can turn an insulating sulfide or selenide with moments into a metal, as r²SCAN did GaV₄S₈ in our tests, though most such metals had no gap in HSE06 either.", "r²SCAN can give a metal moments that are too large, or that the real one lacks, and can choose the wrong order."], "structure": {"origin_choice": 2, "cell": {"a": 10.375}, "sites": [["Cu", "8a", 0.125, 0.125, 0.125], ["Cr", "16d", 0.5, 0.5, 0.5], ["Se", "32e", 0.2571, 0.2571, 0.2571]], "relaxed_in": "r²SCAN", "starting_structure": "a measured one from the Crystallography Open Database", "slab": {"atoms": 28, "thickness_A": 12.0, "surface_cell": {"a": 7.34, "b": 7.34, "gamma": 120.0}}}, "values": {"mean_surface_energy_J_per_m2": 0.82, "work_function_eV": [3.88, 5.76], "mean_tensile_surface_stress_averaged_over_directions_N_per_m": -0.5, "outer_atoms_move_out_from_slab_middle_A": [{"Cr": -0.28}, {"Cu": -0.6}], "moment_within_spheres_of_topmost_atoms_μB": [{"Cr": 3.24}, {"Cr": 2.76}], "their_moment_within_spheres_in_the_crystal_μB": [{"Cr": 2.86}, {"Cr": 2.86}]}, "ground_state": {"method": "r²SCAN", "program": "dft", "energy_above_hull_meV_per_atom": 0, "magnetic_order": "ferromagnetic"}, "notes_on_the_results": {"notes": ["Another cut of this face gives 0.8 J/m²."]}, "run_times": {"this_property": ["The learned potential PET-OMat, first guess at the structure, which DFT may not use (14 atoms): 11 s on 4 vCPUs (AMD EPYC).", "The learned potential PET-OMat, screening and relaxations of candidate slabs, 3 runs (at most 96 atoms): from 1.9 min (1 face) to 3.7 min (7 faces) on 16 vCPUs (AMD EPYC), summing to 7.5 min.", "r²SCAN relaxation in a fixed cell (28 atoms, 25 k-points, spin-polarised, cell with vacuum, 4 steps): 1.8 min on 4 vCPUs (AMD EPYC 9R45).", "r²SCAN relaxation in a fixed cell, 4 runs (spin-polarised, cell with vacuum): from 72 s (28 atoms, 25 k-points, 5 steps) to 15 min (84 atoms, 12 k-points, 5 steps) on 16 vCPUs, summing to 20 min.", "r²SCAN single point, 2 runs (spin-polarised, cell with vacuum): 6 s (28 atoms, 64 k-points) and 8 s (56 atoms, 40 k-points) on one H100 GPU.", "r²SCAN single point, 8 runs (spin-polarised): from 69 s (14 atoms, 832 k-points) to 17 min (84 atoms, 24 k-points, cell with vacuum) on 16 vCPUs, summing to 31 min.", "Together these used 16 vCPU-hours and 15 s of an H100.", "These runs were for 5 cuts of its faces together."]}}